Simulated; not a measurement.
{"formula": "NaTbP4O12", "space_group": "P2_1/c", "property": "relaxed structure and formation energy", "method": {"name": "r²SCAN", "program": "our DFT code", "known_error": "On compounds of trivalent lanthanides with 4f in the core in our tests, it missed measured volumes by 1.5% and five formation enthalpies by 0.1 eV per atom on average. Its competing phases and elements may have used any of our builds. Put on one zero, their energies agreed within 0.13 meV per atom in nine of ten, but about one magnetic run in fifty ended in another state."}, "notes": ["A learned potential took the relaxation's first steps, and DFT finished it. No distortion of lower symmetry was looked for, except any that an order of spins or orbitals brings, so the crystal may be unstable against one.", "The hull is built from a list of measured and predicted phases of these elements, in the same method. Most of those were relaxed by a learned potential and then loosely by DFT, which in a few left the potential's cell as it was.", "A label such as P1 counts that element's sites, in the structure's order.", "The formation energy is relative to bcc Na, hcp Tb (taken without spin, though weak 5d moments would lower that metal by about 20 meV per atom in r²SCAN with 4f frozen), black P (measured enthalpies usually start from red P or else from white P, which lies higher) and O₂ molecules.", "Our list of phases has no other structure of this formula, so none was compared.", "Tb is calculated as trivalent, with its 4f electrons held in the core, so their moment and levels are left out. Its PAW file is pslibrary's, regenerated with an added f projector that was set by agreement with VASP.", "Holding 4f in the core leaves false steps in formation energy from one lanthanide to the next. In our tests against measurement, and relative to La₂O₃, the sesquioxides in plain r²SCAN are bound too weakly by 0.4 eV for each Pr, 0.25 for Nd and 0.1 for Sm, and too strongly by up to 0.1 for Tb to Er and 0.2 for Tm. Gd's and Lu's, with 4f in the valence, are 0.15 and 0.2 too weak on that scale. The steps are smaller in alloys. The energy above the hull mostly cancels these steps. A frozen 4f shell overstates the lanthanides' contraction. In our r²SCAN tests against measured cells, insulators' volumes were typically 2% too large with Pr or Nd and 1 to 2% too small with Dy to Tm, against 0.5% too large with Y, La or Lu. Tb's filled 4f level can really lie above the anions' bands, and narrow the gap greatly. Tb₂O₃'s measured optical gap is 3.8 eV (quoted by Gillen et al., arXiv:1208.0503), while in our test HSE06 gave 5.1 with Tb's 4f shell frozen.", "The gap in r²SCAN is usually too narrow, unless a real 4f level lies inside it."], "structure": {"cell": {"a": 7.167, "b": 13.027, "c": 12.026, "beta": 125.93}, "sites": [["Na", "4e", 0.0624, 0.2226, 0.0627], ["Tb", "4e", 0.4632, 0.2187, 0.9767], ["P", "4e", 0.0058, 0.6028, 0.2565], ["P", "4e", 0.1126, 0.6151, 0.7362], ["P", "4e", 0.3441, 0.6288, 0.1963], ["P", "4e", 0.4316, 0.0911, 0.7005], ["O", "4e", 0.074, 0.5126, 0.7909], ["O", "4e", 0.0943, 0.6269, 0.1649], ["O", "4e", 0.0989, 0.3517, 0.3979], ["O", "4e", 0.1931, 0.6101, 0.4068], ["O", "4e", 0.2041, 0.1669, 0.2961], ["O", "4e", 0.22, 0.8109, 0.3519], ["O", "4e", 0.2936, 0.5807, 0.7065], ["O", "4e", 0.3297, 0.712, 0.1065], ["O", "4e", 0.346, 0.163, 0.5835], ["O", "4e", 0.3519, 0.5216, 0.1347], ["O", "4e", 0.3633, 0.1111, 0.794], ["O", "4e", 0.4757, 0.1328, 0.153]], "relaxed_in": "r²SCAN", "before_relaxation": {"source": "a measured one from the Crystallography Open Database", "space_group": "P2_1/c", "cell": {"a": 7.171, "b": 13.051, "c": 12.046, "beta": 125.93}, "sites": [["Na", "4e", 0.0644, 0.2218, 0.0637], ["Tb", "4e", 0.4639, 0.219, 0.9766], ["P", "4e", 0.0049, 0.6014, 0.2554], ["P", "4e", 0.1129, 0.6149, 0.7366], ["P", "4e", 0.3428, 0.6278, 0.1956], ["P", "4e", 0.4317, 0.0908, 0.6998], ["O", "4e", 0.0755, 0.5134, 0.7922], ["O", "4e", 0.0947, 0.6251, 0.165], ["O", "4e", 0.0985, 0.3531, 0.3974], ["O", "4e", 0.1916, 0.6084, 0.4051], ["O", "4e", 0.2028, 0.1658, 0.2962], ["O", "4e", 0.2175, 0.8106, 0.3507], ["O", "4e", 0.2945, 0.5812, 0.7079], ["O", "4e", 0.328, 0.7106, 0.1059], ["O", "4e", 0.3457, 0.1621, 0.5831], ["O", "4e", 0.3526, 0.5214, 0.1349], ["O", "4e", 0.3645, 0.1107, 0.7935], ["O", "4e", 0.4768, 0.1329, 0.1545]]}}, "values": {"formation_energy_eV_per_atom": -2.657, "energy_above_hull_meV_per_atom": 0, "band_gap_eV": 6.53, "gap_is_direct": true, "least_direct_gap_eV": 6.53, "density_g_per_cm3": 3.64, "volume_Å3_per_atom": 12.63, "magnetic_order_without_4f_moments": "none", "dimensions_of_bonding": 3, "is_polar": false, "nearest_neighbours_Å": {"P–O": 1.48, "Tb–O": 2.31, "Na–O": 2.35}, "neighbours": {"Na": "9 O at 2.35 to 3.17 Å [1 more O at 3.27 Å]", "Tb": "8 O at 2.31 to 2.45 Å", "P1, P2, P3 and P4": "4 O at 1.48 to 1.60 Å", "O1, O7 and O10": "2 P at 1.58 to 1.60 Å (130 to 140° apart)", "O2": "2 P at 1.59 and 1.60 Å (133° apart) and 1 Na at 3.00 Å", "O3, O4, O5, O8 and O9": "1 P at 1.49 to 1.50 Å, 1 Na at 2.35 to 2.54 Å and 1 Tb at 2.38 to 2.45 Å", "O6 and O11": "1 P at 1.48 to 1.49 Å, 1 Tb at 2.31 to 2.34 Å and 1 Na at 2.99 to 3.17 Å", "O12": "1 P at 1.49 Å, 1 Tb at 2.35 Å and 1 Na at 2.75 Å"}, "shortest_distances_of_other_pairs_Å": {"Na–P": 2.94, "Na–Tb": 3.58}, "lowest_mixture_of_other_formulas": [{"formula": "TbP3O9", "space_group": "C222_1", "share_of_atoms": 0.722, "formation_energy_eV_per_atom": -2.731, "structure_is_by_analogy": true}, {"formula": "NaPO3", "space_group": "P-1", "share_of_atoms": 0.278, "formation_energy_eV_per_atom": -2.407, "structure_is_from": "the Materials Project"}], "energy_above_that_mixture_meV_per_atom": -16}, "measured": ["Measured at an unlisted temperature: a = 7.171 Å, b = 13.051 Å, c = 12.046 Å and β = 125.93° (Oudahmane et al., Acta Crystallographica E, 2010; COD 2225680). The relaxed volume is 0.4% smaller. In the measured cell, the relaxed fractional coordinates put every atom within 0.03 Å of its measured place.", "Measured: volume 12.68 Å³/atom (296 K, diffraction)."], "notes_on_the_results": {"notes": ["Through its 9 O, Na shares faces with 2 Tb, edges with 1 Tb and 3 P, and corners with 4 P. Through its 8 O, Tb shares faces with 2 Na, an edge with 1 Na, and corners with 8 P. Through their 4 O, P1 and P3 each share an edge with 1 Na, and corners with 1 Na, 2 Tb and 2 P (P–O–P 132 to 140°). Through its 4 O, P2 shares corners with 2 Na, 2 Tb and 2 P (P–O–P 130 to 140°). Through its 4 O, P4 shares an edge with 1 Na, and corners with 2 Tb and 2 P (P–O–P 130 to 132°).", "The relaxed crystal is itself among the listed phases, one from the Materials Project, and the Materials Project or the COD lists a sample in its space group.", "No moments survive from a start with parallel spins.", "The band gap is direct, at Γ. The valence bands are as high at a point near k = (0.28, 0, −0.29), to within 0.01 eV. Here k is in the reciprocal axes of the conventional cell."]}, "run_times": {"relaxation_and_ground_state": ["The learned potential PET-OMat, first guess at the structure, which DFT may not use (72 atoms): 19 s on 4 vCPUs (AMD EPYC).", "Our DFT code, r²SCAN single point, 2 runs (72 atoms): 24 s (12 k-points, spin-polarised) and 25 s (54 k-points) on 16 vCPUs (AMD EPYC).", "Our DFT code, r²SCAN relaxation (72 atoms, 12 k-points, 7 steps): 35 s on 16 vCPUs (AMD EPYC).", "Our DFT code, r²SCAN single point with band energies, 3 runs (72 atoms, 12 k-points): from 19 s (bands at 10 k-points) to 84 s (bands at 57 k-points) on 16 vCPUs (AMD EPYC), summing to 2.1 min.", "Together these used 58 vCPU-minutes."]}}